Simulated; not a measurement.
{"formula": "BaPt2S3", "space_group": "P4_12_12", "property": "surface energy and band edges", "of": {"face": "(1 0 0)", "termination": "Pt, with S at 1.17 Å beneath it as cut"}, "method": {"name": "r²SCAN on a slab, with HSE06 for the band edges that are marked so", "program": "dft", "known_error": "In our tests on ten faces, ionisation energies were on average 0.4 eV off in HSE06 and 0.8 in r²SCAN, and up to 1.1 and 1.7 too low (MgO), and seven faces' affinities 0.3 and 0.4 eV off on average, and up to 0.9 and 1.2; the surface energy is untested."}, "notes": ["The band edges given are the crystal's own.", "The surface stress is rough: in our test on one face of a metal, it went from 0.8 to 1.9 N/m with the mesh and the thickness.", "The cut isn't flat, but goes round some atoms.", "The cut breaks 4.7 Ba–S (3.36 to 3.52 Å) and 4.7 Pt–S (2.30 to 2.34 Å) bonds per nm², for the two new faces together.", "The slab is bare and stoichiometric. A learned potential (PET-OMat) chose its cut and starting positions, from which r²SCAN relaxed it, with its middle held. A reconstruction may have been missed.", "The values leave out spin–orbit coupling.", "The remaining notes are on the crystal's structure and ground state.", "The gap in r²SCAN is typically 20 to 30% too narrow, by our tests."], "caution": "Some of these results are doubtful; see the notes after them.", "structure": {"cell": {"a": 6.815, "c": 12.387}, "sites": [["Ba", "4a", 0.1768, 0.1768, 0], ["Pt", "8b", 0.0062, 0.25, 0.3749], ["S", "4a", 0.7444, 0.7444, 0], ["S", "8b", 0.165, 0.256, 0.7461]], "relaxed_in": "r²SCAN", "starting_structure": "a measured one from the Crystallography Open Database", "slab": {"atoms": 72, "thickness_A": 20.4, "surface_cell": {"a": 6.82, "b": 12.39, "gamma": 90.0}}}, "values": {"surface_energy_J_per_m2": 0.91, "ionisation_energy_eV": 4.61, "electron_affinity_eV": 3.36, "ionisation_energy_hse06_eV": 4.93, "electron_affinity_hse06_eV": 2.85, "work_function_eV": 4.48, "gap_at_face_eV": 0.0, "tensile_surface_stress_averaged_over_directions_N_per_m": -0.1, "outer_atoms_move_out_from_slab_middle_A": {"Pt": -0.21}}, "ground_state": {"method": "r²SCAN", "program": "dft", "energy_above_hull_meV_per_atom": 0, "magnetic_order": "none"}, "notes_on_the_results": {"notes": ["The face has states of its own at the Fermi level. Moments or a larger reconstruction could open a gap and lower the energy.", "HSE06 was run on a mesh that is coarse for a slab with no gap, so its band edges are less sure.", "The surface stress isn't converged with thickness: a thinner slab gives 0.2 N/m.", "Another cut of this face gives 0.9 J/m²."]}, "run_times": {"this_property": ["The learned potential PET-OMat, first guess at the structure, which DFT may not use (24 atoms): 9 s on 4 vCPUs (AMD EPYC).", "The learned potential PET-OMat, screening and relaxations of candidate slabs, 3 runs (at most 128 atoms): from 68 s (1 face) to 8.0 min (12 faces) on 16 vCPUs (Intel Xeon), summing to 11 min.", "r²SCAN single point, 27 runs: from 17 s (24 atoms, 9 k-points, cell with vacuum) to 9.3 min (144 atoms, 16 k-points, cell with vacuum) on 16 vCPUs (AMD EPYC), summing to 47 min.", "r²SCAN single point, 3 runs (24 atoms): from 31 s (75 k-points) to 36 s (30 k-points) on 4 vCPUs (AMD EPYC), summing to 1.7 min.", "r²SCAN relaxation in a fixed cell, 13 runs (cell with vacuum): from 49 s (24 atoms, 9 k-points, 11 steps) to 4.2 min (72 atoms, 18 k-points, 8 steps) on 16 vCPUs, summing to 24 min.", "r²SCAN single point with band energies, 4 runs (cell with vacuum): from 3.5 min (48 atoms, 64 k-points, bands at 20 k-points) to 4.9 min (72 atoms, 40 k-points, bands at 14 k-points) on 16 vCPUs (AMD EPYC), summing to 16 min.", "r²SCAN single point with band energies, 2 runs (24 atoms, bands at 1 k-point): 18 s (18 k-points) and 21 s (32 k-points) on 4 vCPUs (AMD EPYC).", "HSE06 single point with band energies (24 atoms, 32 k-points, bands at 3 k-points): 64 s on 32 vCPUs (AMD EPYC).", "HSE06 single point, 4 runs (cell with vacuum): from 60 s (24 atoms, 9 k-points) to 4.2 min (48 atoms, 6 k-points) on 16 vCPUs (AMD EPYC), summing to 12 min.", "Together these used 30 vCPU-hours.", "These runs were for 8 cuts of its faces together."]}}